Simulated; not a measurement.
{"formula": "PdAu3", "space_group": "Pm-3m", "property": "relaxed structure and ground state", "method": {"name": "BEEF-vdW", "program": "VASP 6.6.1", "in_general": "The crystal is relaxed with density functional theory in VASP, a plane-wave PAW code, using BEEF-vdW, a nonlocal van der Waals functional that was trained on molecules, solids and surfaces, with spin. DFT starts from a learned potential's guess (PET-MAD or PET-OMat) where that lies near the starting structure, and from the starting structure too where the guess goes far. A few collinear magnetic orders are tried wherever a moment survives, and the relaxation keeps the starting symmetry unless such an order lowers it. All this is at 0 K, for perfectly ordered crystals, without zero-point energy, spin–orbit coupling or a Hubbard U. VASP gives the energies, forces and stresses, and our own optimiser moves the atoms and the cell, with the stress corrected for the finite cutoff.", "caveats": ["It usually exists as a random alloy. This is an ordered model of it, of the Cu₃Au type."]}, "values": {"volume_Å3_per_atom": 17.89, "density_g_per_cm3": 16.18, "formation_energy_eV_per_atom": -0.077, "band_gap_eV": 0.0, "magnetic_order": "none"}, "structure": {"cell": {"a": 4.152}, "sites": [["Pd", "1a", 0, 0, 0], ["Au", "3c", 0, 0.5, 0.5]], "relaxed_in": "BEEF-vdW", "starting_structure": "a calculated one from the Materials Project", "before_relaxation": {"space_group": "Pm-3m", "cell": {"a": 4.071}, "sites": [["Pd", "1a", 0, 0, 0], ["Au", "3c", 0, 0.5, 0.5]]}}, "notes_on_the_results": {"notes": ["Relaxed PdAu₃: space group Pm-3m, 4 atoms in the primitive cell, 17.89 Å³ per atom, 16.18 g/cm³", "Neighbours: Pd has 12 Au at 2.94 Å [cuboctahedron]. Au has 4 Pd at 2.94 Å and 8 Au at 2.94 Å [cuboctahedron].", "Formation energy: −0.077 eV per atom, from fcc Pd (space group Fm-3m, ferromagnetic in BEEF-vdW, unlike the real metal) and fcc Au (space group Fm-3m).", "Magnetism: no moments. No lower state came from starting with parallel spins.", "Band gap (BEEF-vdW): none, so it is a metal. The density of states at the Fermi level, averaged over about 0.1 eV, is 0.34 per eV per atom."]}, "run_times": {"this_calculation": ["The learned potential PET-MAD, first guess at the structure, which DFT may not use (4 atoms): 17 s on 4 vCPUs (AMD EPYC).", "VASP, BEEF-vdW single point, 3 runs (4 atoms, light settings): from 23 s (54 k-points, spin-polarised) to 36 s (500 k-points, spin-polarised) on 16 vCPUs (AMD EPYC), summing to 83 s.", "The learned potential PET-OMat, finite-difference Hessian to precondition DFT's relaxation, 2 runs (4 atoms): 7 to 8 s each on 4 vCPUs (AMD EPYC).", "VASP, BEEF-vdW relaxation, 2 runs (4 atoms, 3 steps): 1.7 min (7×7×7 k-mesh) and 2.5 min (1,458 k-points) on 16 vCPUs.", "VASP, BEEF-vdW single point with band energies (4 atoms, 686 k-points, bands at 78 k-points): 52 s on 16 vCPUs (AMD EPYC).", "Together these used 1.8 vCPU-hours."]}}